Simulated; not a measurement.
{"property": "migration barrier of a dopant or an impurity", "host": "GaN", "host_structure": "wurtzite", "guest": "Ni", "defect": "interstitial Ni", "charge": 0, "unpaired_electrons": 0, "choice_of_charge": "A rough first look in r²SCAN tried the charges +2, +1 and 0. This one was taken as the lowest of those over part of the gap. It needn't be the stable one at a given Fermi level.", "definition": "The highest point of the lowest path that was found on which the guest can travel without end in at least one direction, counted from the defect's lowest form (a form is a relaxed local minimum), at a fixed charge and spin. As for diffusion in equilibrium, the path needn't pass through that form, though a guest that starts there has to get out of it first. The guest may take a host atom's site while that atom stays beside it (within 3.3 Å for the lowest form, unless the path has a lower one, and about 4.7 Å on the way, or 0.3 Å more in the larger cell). It leaves out the energy to form the defect, and any trapping at others.", "method": "Plane-wave PAW DFT in our DFT code, on the host's r²SCAN lattice, with the supercell fixed and all atoms free. Forms were relaxed from many starts and joined by climbing-image elastic bands, in r²SCAN at 420 eV, in 96 sites with one mean-value k-point. The search then went on from its low forms and hops in 300 sites with one mean-value k-point. In all it took 74 relaxations and 46 bands in r²SCAN. r²SCAN's barrier is from single points on the deciding structures, at 520 eV with 2×2×2 k-points. HSE06's adds to each of those the change from r²SCAN to HSE06 in the 96-site cell, where both relaxed the forms and the bands. HSE06 had no search of its own. The barrier has no spin polarisation. Single points at 420 eV, with the searches' k-points, then tested the lowest form and the highest saddle against r²SCAN's triplet and, if that lay under 2.5 eV above, against a start with opposite spins. Warnings about magnetism can come from those. There is no zero-point, thermal, spin–orbit or added dispersion term.", "known_errors": "Against measured barriers of interstitials, r²SCAN missed 13 in covalent semiconductors, mostly silicon, by 0.11 eV on average (at worst 0.75 too low); 5 of H, Li and He in TiO₂, SnO₂ and In₂O₃ by 0.42 eV on average (at worst 1.15 too low); and 10 loosely measured ones, most in nitrides, by 0.43 eV on average (at worst 1.15 too low). HSE06 did about as well. None was of a halogen or in HfO₂, ZrO₂ or Al₂O₃, and a measured barrier can include trapping or be along a harder direction. The search can miss a lower form or path. A second one, with other random starts and twice the effort, moved 3 of 97 barriers by over 0.1 eV. VASP, on the same structures, came within 0.02 eV of 18 r²SCAN barriers of closed-shell defects in hosts with a gap, on average, and 0.11 at worst.", "migration_barrier_eV": {"r2SCAN": 0.91, "HSE06": 0.88}, "r2SCAN_barrier_is_for_travel": "within the (0 0 1) plane", "directions": {"about": "These are r²SCAN's as relaxed, and those by extent count from form A. Directions and planes are in the conventional cell, and stand for their equivalents, which together may span more dimensions than one path does. All but the lowest had a lighter search, and so are upper bounds.", "r2SCAN_barriers_by_extent_of_travel_eV": {"within the (0 0 1) plane": 0.91, "in all three dimensions": 1.88}}, "path": {"about": "Structures and energies here are r²SCAN's as relaxed, before the final single points, and energies count from form A. A letter stands for all of a form's copies by symmetry, and a hop may be taken either way. Up to five of the lowest forms are listed, with those on the path. Other atoms than those named may lie well off their sites.", "forms": {"A": {"r2SCAN_energy_eV": 0.0, "is": "Ni between the sites. Nearest to the guest are 2 N at 1.88 Å, 1 Ga at 2.07 Å, 1 N at 2.25 Å and 2 Ga at 2.32 to 2.33 Å."}, "B": {"r2SCAN_energy_eV": 0.58, "is": "Ni between the sites. Nearest to the guest are 2 N at 1.83 to 1.86 Å and 2 Ga at 2.05 to 2.21 Å."}}, "hops": [{"hop": 1, "between": ["A", "B"], "largest_moves": "Ni by 1.6 Å", "r2SCAN_energies_along_it_eV": [0.0, 0.35, 0.91, 0.64, 0.58], "is_the_highest": true}, {"hop": 2, "between": ["A", "A"], "largest_moves": "Ni by 0.6 Å", "r2SCAN_energies_along_it_eV": [0.0, 0.04, 0.1, 0.04, 0.0]}], "a_sequence_of_hops_that_repeats": [1, 1, 2], "at_the_highest_saddle": "Nearest to the guest are 1 N at 1.87 Å, 3 Ga at 2.10 to 2.32 Å and 2 N at 2.11 to 2.21 Å."}, "r2SCAN_as_relaxed_by_sites_in_the_supercell_eV": {"96": 0.89, "300": 0.91, "96, for the larger cell's form and saddle": 0.89}, "structures": {"about": "The cells are the host's r²SCAN ones. The atoms are those within 4.5 Å of the guest, in Å from it, as r²SCAN relaxed them. The saddle needn't lie beside the lowest form.", "space_group": "P6_3mc (186)", "conventional_cell_ang": [[3.183, 0.0, 0.0], [-1.591, 2.757, 0.0], [0.0, 0.0, 5.183]], "supercell_ang": [[0.0, 0.0, 15.55], [15.915, 0.0, 0.0], [-7.957, 13.783, 0.0]], "lowest_form": ["Ni 0.00 0.00 0.00", "N -0.49 1.81 0.15", "N 1.33 -1.32 0.16", "Ga 1.57 0.88 1.03", "N -1.94 -1.13 0.20", "Ga -1.99 0.77 0.91", "Ga -0.32 -2.12 0.91", "Ga -0.31 1.69 -1.79", "Ga 1.31 -1.12 -1.79", "Ga -1.89 -1.09 -1.76", "N 1.32 0.76 -2.41", "N -1.90 0.74 -2.42", "N -0.30 -2.03 -2.41", "N 1.37 0.78 2.91", "N 3.02 1.74 0.22", "N -1.89 0.75 2.84", "N -0.29 -2.02 2.84", "Ga -0.30 3.55 0.86", "Ga 2.93 -2.04 0.86", "Ga 2.90 1.67 -1.75", "Ga -0.29 1.68 3.45", "Ga 1.31 -1.10 3.45", "N -3.54 1.68 0.21", "N -0.31 -3.91 0.21", "Ga -1.89 -1.10 3.45", "Ga -3.51 -2.03 0.85", "Ga -3.48 1.66 -1.74", "Ga -0.29 -3.85 -1.74", "N -0.28 3.53 -2.40", "N 2.92 -2.02 -2.40"], "highest_saddle": ["Ni 0.00 0.00 0.00", "N -0.42 1.35 1.23", "Ga -0.51 1.42 -1.46", "N 1.21 -1.51 0.83", "Ga 1.33 0.45 1.66", "N 1.20 0.33 -1.83", "Ga 1.22 -1.57 -1.20", "Ga -2.03 0.38 1.53", "N -2.02 -1.48 0.84", "Ga -1.97 -1.43 -1.13", "Ga -0.41 -2.39 1.48", "N -2.10 0.38 -1.88", "N -0.41 -2.42 -1.81", "Ga 2.75 1.28 -1.11", "N 2.84 1.32 0.85", "Ga -0.42 3.19 1.50", "N -0.42 3.24 -1.84", "N 1.23 0.37 3.54", "N -3.60 1.29 0.82", "Ga 2.79 -2.39 1.47", "Ga 1.19 0.35 -3.77", "Ga -3.62 1.30 -1.13", "N -2.04 0.35 3.49", "N 2.82 -2.42 -1.79", "N -0.41 -2.38 3.43", "Ga -0.42 1.31 4.02", "N 1.19 4.07 0.83", "N -0.41 -4.23 0.82", "Ga -2.05 0.36 -3.81", "Ga 1.19 4.07 -1.12", "Ga -0.42 -4.24 -1.13", "Ga 2.79 3.16 1.48", "Ga -0.42 -2.40 -3.75"]}, "warnings_in_any_run_including_those_set_aside": {"cutoff_below_recommended": "The cutoff of 420 eV is below the recommended 500 eV.", "changed_orbitals": "An atom's p, d or f electrons moved to other orbitals or atoms between two SCF runs.", "neb_electronic_states": "The barrier may be based on energies from two different electronic states.", "neb_end_point": "The last end point is at least 0.573 eV higher than another geometry on the same side of the energy maximum, so the barrier from this end point is underestimated.", "lost_moment": "An atom or the cell lost its initial magnetic moment."}, "run_times": ["a first look at one charge, with several r²SCAN relaxations side by side, in our DFT code (97 atoms): 509 s on 16 vCPUs (AMD EPYC).", "a stretch of the search, which is many r²SCAN relaxations and elastic bands, in our DFT code, 3 runs (97 to 301 atoms): 1,625 to 6,042 s each on 16 vCPUs (AMD EPYC, Intel Xeon).", "r²SCAN single point, in our DFT code, 2 runs (97 atoms): 23 to 24 s each on 16 vCPUs (AMD EPYC).", "r²SCAN single point, at the higher cutoff and on the finer mesh, in our DFT code, 2 runs (301 atoms): 431 to 615 s each on 16 vCPUs (AMD EPYC).", "relaxations in r²SCAN and then in HSE06, in our DFT code (97 atoms): 133 s on 16 vCPUs (AMD EPYC).", "elastic bands in r²SCAN and then in HSE06, with their ends' relaxations, in our DFT code (97 atoms): 558 s on 16 vCPUs (AMD EPYC).", "HSE06 single point, in our DFT code (97 atoms): 65 s on 16 vCPUs (AMD EPYC).", "r²SCAN single points that test a closed shell against spin-polarised states, in our DFT code (301 atoms): 1,021 s on 16 vCPUs (AMD EPYC).", "r²SCAN and HSE06 single points that test a closed shell against spin-polarised states, in our DFT code, 2 runs (97 atoms): 428 to 470 s each on 16 vCPUs (AMD EPYC)."]}